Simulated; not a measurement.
{"formula": "CaZnSi2O6", "space_group": "C2/c", "property": "point defect", "of": {"defect": "Li on Ca's site"}, "method": {"name": "HSE06 supercell at one k-point, with the atoms held where r²SCAN left them after a search in PBEsol, and corrected for its size", "program": "VASP 6.6.1, with our DFT code for the band gap and the permittivities, and pydefect 0.10.1 for the correction", "known_error": "Only two deep acceptors' levels were checked, which were 0.06 and 0.13 eV deeper than measured; it binds localised holes less deeply than our study in r²SCAN, by up to 2 eV in the widest gaps."}, "notes": ["Charges from +1 to −1 were calculated, in a supercell of 80 atoms whose images lie 9.8 Å apart. There, at one mean-value k-point, away from Γ, VASP relaxed eight defect structures with PBEsol, and then, with r²SCAN, the best at each charge that the defect held. A relaxation stops, often at its first step in the second functional, once it is predicted to gain under 4 meV more in the first or 8 meV in the second, and that gain is counted. One that runs out of steps may have up to 50 meV left. The size correction (after Kumagai and Oba) uses a static permittivity of 8.1 to 10.8 by axis.", "Only the nearest neighbours are listed, so longer bonds may be left out.", "The remaining notes are on the crystal's structure and ground state.", "The gap in r²SCAN is typically 20 to 30% too narrow, by our tests."], "caution": "Some of these results are doubtful; see the notes after them.", "values": {"host_band_gap_eV": 6.17, "stable_charges": [0, -1], "further_charges_may_be_stable": true, "transition_levels": [{"charges": "0/-1", "above_valence_band_eV": 0.63, "below_conduction_band_eV": 5.54}]}, "structure": {"cell": {"a": 9.815, "b": 8.95, "c": 5.256, "beta": 105.93}, "sites": [["Ca", "4e", 0, 0.2009, 0.25], ["Zn", "4e", 0, 0.5943, 0.25], ["Si", "8f", 0.2136, 0.0927, 0.7699], ["O", "8f", 0.1164, 0.4111, 0.1439], ["O", "8f", 0.1396, 0.2492, 0.6775], ["O", "8f", 0.1499, 0.0186, 0.005]], "relaxed_in": "r²SCAN", "starting_structure": "a measured one from the Crystallography Open Database"}, "ground_state": {"method": "r²SCAN", "program": "our DFT code", "energy_above_hull_meV_per_atom": 10, "magnetic_order": "none"}, "notes_on_the_results": {"notes": ["VASP then ran HSE06 on two of the defect's structures and on the perfect cell, with the atoms held. Those are the states that were stable in r²SCAN or might become so, and the hybrid hasn't tested any other charge. The valence-band top is the perfect cell's highest level, moved by r²SCAN's step from its k-point to the true top, and the gap of 6.2 eV is HSE06's by our DFT code.", "As the Fermi level rises through the gap, the defect's charge goes from 0 to −1. (0/−1) lies 0.63 eV above the valence-band top and 5.54 eV below the conduction-band bottom. No positive state was found to be stable in the gap (but no starting structure put a second hole into the first one's distortion).", "Counting from the valence-band top, the study from r²SCAN's energies, in the same gap, has (0/−1) at 1.28 eV. That study's energy at a charge of 0 isn't plain r²SCAN's, whose self-interaction tends to spread a carrier. The trapped hole's energy is taken from its orbital, as calculated in the same structure without that carrier.", "At a charge of −1, it has 4 O at 1.95 to 2.21 Å, where Ca had 8 O at 2.33 to 2.74 Å (of which 4 O are now 3.15 to 3.23 Å away), and lies 0.6 Å off the site. At a charge of 0, with one unpaired electron and 75% of the atoms' spin on one O, it has 4 O at 1.94 to 2.41 Å, where Ca had 8 O at 2.33 to 2.74 Å (of which 4 O are now 3.04 to 3.31 Å away), and lies 0.6 Å off the site.", "With self-interaction taken out, the study in r²SCAN traps a hole 1.28 eV from the valence-band top, at a charge of 0. Methods can differ by half an eV or more on such a carrier, even on one structure.", "HSE06 often makes so wide a gap too narrow, by a few tenths of an eV or, in the widest, by over 2 eV, so levels may lie further from one edge or both than is given, and one just inside the true gap may be missed."]}, "run_times": {"this_property": ["Our DFT code, r²SCAN single point (20 atoms, 45 k-points): 12 s on 4 vCPUs (AMD EPYC).", "Our DFT code, HSE06 single point with band energies (20 atoms, 30 k-points, bands at 2 k-points): 49 s on 16 vCPUs (AMD EPYC).", "Our DFT code, r²SCAN single point with band energies (20 atoms, 90 k-points, bands at 4 k-points): 29 s on 4 vCPUs (AMD EPYC).", "Our DFT code, r²SCAN DFPT Γ-point phonons, permittivity and Born charges with their ground state (20 atoms, 45 k-points, further k-points of its own for the field's response): 28 s on 16 vCPUs (AMD EPYC).", "pydefect, finite-size charge corrections, 17 runs: 2 to 4 s each on 4 vCPUs (AMD EPYC), summing to 48 s.", "Its runs, timed or not, include those on the perfect crystal, and the semilocal search for the defect's structures."]}}